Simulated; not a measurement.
{"formula": "LaMn2Si", "space_group": "R3m", "property": "magnetic moments under pressure", "method": {"name": "r²SCAN, from cells of slightly less and more volume with the shape and atoms relaxed, at 0 K", "program": "dft", "known_error": "In our tests of r²SCAN on three strongly magnetic metals, the net moment's fall with pressure was within 12% of the measured one in two of them, but three times too small in YFe₂, and in 29 crystals whose d ln m/d ln V was 1 or more, another meta-GGA found no magnetic order in half, and typically differed by a factor of two in the rest."}, "notes": ["r²SCAN can give V, Cr or Mn moments that are too large, or that the real metal lacks, and may then make it far too soft. In one test, on ten metals in which a third or more of the atoms were of those elements and had at least 1 μB, three bulk moduli were 24 to 43% below the measured ones, and the rest within 18%.", "The remaining notes are on the crystal's structure and ground state.", "r²SCAN can give a metal moments that are too large, or that the real one lacks, and can choose the wrong order.", "r²SCAN's large moments on Mn made several metals' volumes over 5% too large in our tests."], "structure": {"cell": {"a": 4.187, "c": 16.424}, "sites": [["La", "3a", 0, 0, 0], ["Mn", "3a", 0, 0, 0.1975], ["Mn", "3a", 0, 0, 0.5046], ["Si", "3a", 0, 0, 0.7932]], "relaxed_in": "r²SCAN", "starting_structure": "a calculated one from the Alexandria database"}, "values": {"log_moment_slope_with_log_volume": 0.83, "hydrostatic_bulk_modulus_GPa": 66.5}, "ground_state": {"method": "r²SCAN", "program": "dft", "energy_above_hull_meV_per_atom": 63, "magnetic_order": "antiferromagnetic"}, "notes_on_the_results": {"notes": ["With 2% less and more volume (steps of 0.02 in ln V), and the shape and atoms relaxed, in the same magnetic order, the pressure changes by +1.38 and −1.28 GPa, which is a bulk modulus of 66.5 GPa. Each 1% of volume changes a by 0.31% and c by 0.38%.", "The integral of the spin density's size, which is 1.99 μB per atom, changes by −1.69% when squeezed and by +1.62% when stretched, so d ln m/d ln V is 0.83."]}, "run_times": {"this_property": ["r²SCAN relaxation in a fixed cell, 5 runs (8 atoms, 675 k-points, spin-polarised): from 8 s (1 step) to 16 s (4 steps) on 16 vCPUs (AMD EPYC), summing to 60 s."]}}